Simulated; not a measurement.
{"formula": "NiI2", "space_group": "R-3m", "property": "the electronic and static permittivities, Born charges and optical vibrations at Γ", "method": {"name": "the dielectric response, starting from the crystal as relaxed in HSE06", "program": "our DFT code", "as_run": ["Our DFT code calculated the response to a field and the vibrations at Γ by perturbation theory in HSE06, for the relaxed crystal, in its magnetic order. The force constants come from a coarser k-mesh than usual, on which soft polar vibrations come out too soft."], "in_general": "Perturbation theory gives the electronic permittivity and, except in most magnets, the Born charges. Where it can't take the ground state's functional, another stands in. Harmonic vibrations give the ions' part. Against measurements, r²SCAN's electronic permittivity was typically 5% off (HSE06's 2%), at worst 31% high or 66% low, and the top frequency 3%. Across 120 crystals, r²SCAN's static permittivity was typically 4% off below 20, and 21% above. Our DFT code gives the electrons' response and force constants. A repeat uses VASP. Our own scripts take slopes where runs give only forces or Berry phases, impose symmetry and sum rules, find the modes, and apply Gonze and Lee's formulas."}, "notes": ["Our DFT code calculated the response to a field and the vibrations at Γ by perturbation theory in HSE06, for the relaxed crystal, in its magnetic order. The force constants come from a coarser k-mesh than usual, on which soft polar vibrations come out too soft."], "caution": "Some of these results are doubtful; see the notes after them.", "values": {"electronic_permittivity": null, "static_permittivity": null, "refractive_index": null, "birefringence": null, "lowest_optical_vibration_at_Γ_in_cm⁻¹": null, "highest_vibration_at_Γ_without_the_longitudinal_shift_in_cm⁻¹": null, "highest_vibration_at_Γ_with_the_longitudinal_shift_in_cm⁻¹": null}, "structure": {"cell": {"a": 3.972, "c": 22.258}, "sites": [["Ni", "3a", 0, 0, 0], ["I", "6c", 0, 0, 0.2641]], "relaxed_in": "HSE06", "starting_structure": "a calculated one from the Materials Project"}, "notes_on_the_results": {"notes": ["This tool's values are printed only as calculated, and are too unsure to count as results. The response to a field didn't converge with the k-points of our usual mesh, and a run on a finer one gave no result.", "Electronic permittivity ε∞, with the ions held: 5.37 in the plane of a and b and 3.29 along c, with a mean of 4.68. Well below the gap and above the vibrations, the mean gives a refractive index of 2.162, and the birefringence is 0.502, with the lower index for a field along c.", "Born charges in e, as means over directions: Ni +1.71 (principal values +0.73, +2.21 and +2.21), I −0.86 (principal values −1.10, −1.10 and −0.37).", "Static permittivity, with the ions free and the cell held: 7.68 in the plane of a and b and 3.45 along c, with a mean of 6.27. Of the 1.60 that the ions add to the mean, 1.54 comes from the vibration at 146 cm⁻¹ (kinetic energy 81% Ni and 19% I). The polar vibrations' mean frequency, weighted by what each adds and taken over inverse squares, is 147 cm⁻¹.", "Optical vibrations at Γ, without the longitudinal shift, in cm⁻¹: 72 (×2), 120, 146* (×2), 185*. Those marked * are infrared-active. The lowest one's kinetic energy is 100% I, and the highest one's 81% Ni and 19% I. With the field that a long polar wave brings, the highest frequency in any direction is 190 cm⁻¹."], "on_the_method": {"caveats": ["This tool's values are printed only as calculated, and are too unsure to count as results."]}}, "run_times": {"this_calculation": ["Our DFT code, HSE06 DFPT Γ-point phonons with their ground state (6 atoms, 25 k-points, spin-polarised): 15 min on 32 vCPUs (AMD EPYC).", "Our DFT code, HSE06 single point (6 atoms, 49 k-points, spin-polarised): 48 s on 16 vCPUs (AMD EPYC).", "Our DFT code, HSE06 DFPT permittivity and Born charges with their ground state (6 atoms, 49 k-points, spin-polarised): 14 min on 32 vCPUs (Intel Xeon).", "Our DFT code, HSE06 DFPT permittivity and Born charges with their ground state, unfinished (6 atoms, 196 k-points, spin-polarised): 10 h on 32 vCPUs (Intel Xeon).", "Together these used 336 vCPU-hours."]}}